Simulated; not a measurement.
{"formula": "LaGaO3", "space_group": "Imma", "property": "band gap", "method": {"name": "HSE06, without phonons or spin–orbit coupling, but for the values that name the coupling", "program": "dft"}, "notes": ["Coordinates of k are in the reciprocal axes of the conventional cell.", "The remaining notes are on the crystal's structure and ground state.", "A measured crystal that otherwise matches it is reported with a distortion to a lower symmetry, which the calculated one lacks."], "values": {"band_gap_eV": 5.2, "gap_type": "indirect", "valence_top_at": "zone-boundary point k = (0.5, 0, 0.5)", "conduction_bottom_at": "Γ", "least_direct_gap_eV": 5.3, "least_direct_gap_at": "Γ", "band_gap_with_spin_orbit_eV": 5.2}, "measured": ["Measured on LaGaO3 (orthorhombic perovskite, Pnma): band gap 4.4 eV.", "Measured on LaGaO3 (Pnma): band gap 4.4 eV."], "structure": {"cell": {"a": 5.487, "b": 7.759, "c": 5.539}, "sites": [["La", "4e", 0, 0.25, 0.4943], ["Ga", "4a", 0, 0, 0], ["O", "4e", 0, 0.25, 0.9273], ["O", "8g", 0.25, 0.0394, 0.25]], "relaxed_in": "r²SCAN", "starting_structure": "a calculated one from the Materials Project"}, "ground_state": {"method": "r²SCAN", "program": "dft", "energy_above_hull_meV_per_atom": 0, "band_gap_eV": 4.19, "magnetic_order": "none"}, "notes_on_the_results": {"notes": ["Spin–orbit coupling doesn't change the gap in r²SCAN on this structure, and so is taken not to change HSE06's."], "on_the_method": {"known_error": "In our tests on crystals other than halides to which it gave 4 to 6 eV, HSE06 missed 14 measured band gaps by 0.4 eV on average, nearly always too narrow, and 28 edges of absorption by as much, either way."}}, "run_times": {"this_property": ["HSE06 single point with band energies (10 atoms, 48 k-points, bands at 6 k-points): 11 s on 16 vCPUs (AMD EPYC).", "r²SCAN+SOC single point with band energies (10 atoms, 72 k-points, with a search for the band edges over many further k-points): 12 s on 16 vCPUs (AMD EPYC).", "Together these used 6.1 vCPU-minutes.", "Of these, the runs added for a study of the band edges with spin–orbit coupling (methods run: r²SCAN+SOC) used 3.2 vCPU-minutes.", "A calculation may also rest on runs that weren't added for it."]}}